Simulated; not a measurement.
{"formula": "Dy2O3", "space_group": "Ia-3", "property": "point defect", "of": {"defect": "Pm on Dy's site", "site": ["Dy", "24d", 0.2825, 0, 0.25]}, "method": {"name": "HSE06 supercell at one k-point, with the atoms relaxed from where r²SCAN left them after a search in PBEsol, and corrected for its size, with r²SCAN's changes of energy in a larger supercell of 160 atoms, with the 4f electrons of Pm held in the core, as many as Pm³⁺ has", "program": "VASP 6.6.1, with our DFT code for the band gap and the permittivities, and pydefect 0.10.1 for the correction", "known_error": "This sort of defect wasn't checked systematically, but donors' levels deeper than 0.1 eV were 0.3 eV from measured ones on average, and anion vacancies' 0.5 eV; any level at which the 4f shell of Pm gains or loses an electron is missing, and so is any charge that needs one; those tests had no larger supercell and no relaxation in the hybrid."}, "notes": ["An electron that might trap itself beside it wasn't sought. An element's sites are numbered in the order in which the structure lists them.", "The remaining notes are on the crystal's structure and ground state.", "Dy is calculated as trivalent, with its 4f electrons held in the core, so their moment and levels are left out. Its PAW file is pslibrary's, regenerated with an added f projector that was set by agreement with VASP.", "The gap in r²SCAN is usually too narrow, but the 4f levels that are left out, above all Pr's and Tb's, can really lie inside a wide gap, and make the real one narrower still."], "caution": "Some of these results are doubtful; see the notes after them.", "structure": {"cell": {"a": 10.598}, "sites": [["Dy", "8a", 0, 0, 0], ["Dy", "24d", 0.2825, 0, 0.25], ["O", "48e", 0.0986, 0.141, 0.6295]], "relaxed_in": "r²SCAN", "starting_structure": "a calculated one from the Materials Project"}, "values": {"stable_charges": null, "transition_levels": null}, "ground_state": {"method": "r²SCAN", "program": "our DFT code", "energy_above_hull_meV_per_atom": 0, "magnetic_order_without_4f_moments": "none"}, "notes_on_the_results": {"notes": ["Charges from +2 to −2 were calculated, in a supercell of 80 atoms whose images lie 10.6 Å apart. There, at one mean-value k-point, away from Γ, VASP relaxed 41 defect structures with PBEsol, and then, with r²SCAN, the best at each charge that the defect held. A relaxation stops, often at its first step in the second functional, once it is predicted to gain under 4 meV more in the first or 8 meV in the second, and that gain is counted. One that runs out of steps may have up to 50 meV left. The size correction (after Kumagai and Oba) uses a static permittivity of 12.8. Each of two sites of Dy had its own search through the charges. The numbers here are for the site Dy2, on which the defect costs least in r²SCAN, to within 0.1 eV, in mid-gap.", "VASP then relaxed the perfect cell and five of the defect's structures in HSE06, on the same lattice. The perfect cell's atoms moved by up to 0.01 Å, which gained 0.01 eV, and the defect's structures were given the same moves beforehand. The valence-band top is the perfect cell's highest level, moved by r²SCAN's step from its k-point to the true top, and the gap of 5.5 eV is HSE06's by our DFT code. The 4f electrons of Dy are held in the core, so any band edge, level or trapping that they would bring is left out.", "With r²SCAN, VASP also relaxed the states that are stable or nearly so in a larger supercell, of 160 atoms whose images lie 15.0 Å apart, and corrected them likewise. That changed their energies by +0.05 eV at +2, 0.00 eV at +1, 0.00 eV at 0, −0.02 eV at −1 and 0.00 eV at −2. HSE06 wasn't run in that cell, and its energies at those charges are given the same changes.", "Its levels in HSE06 aren't settled, since the study in r²SCAN, with self-interaction taken out, traps a hole on it, and the hybrid binds it less than that study does, and by under 0.6 eV if at all, starting from a structure from that study.", "Counting from the valence-band top, the study from r²SCAN's energies, in the same gap, has (+1/0) at 0.50 eV; (0/−1) at 5.32 eV. That study's energy at a charge of +1 isn't plain r²SCAN's, whose self-interaction tends to spread a carrier. The trapped hole's energy is taken from its orbital, as calculated in the same structure without that carrier. Not all of that study's levels are settled.", "These further numbers aren't settled. By HSE06's own states, at +2, +1, 0, −1 and −2, the metastable (+1/0) lies 0.16 eV above the valence-band top, (+2/0) lies 0.36 eV above the valence-band top and (0/−1) lies 0.10 eV below the conduction-band bottom.", "The remaining notes are on the crystal's structure and ground state.", "Only estimates put some other structures of this formula higher, so one may still be lower. They rest partly on a stored DFT result in VASP's r²SCAN+rVV10, shifted by a fit to the scale of our DFT code's r²SCAN, and partly on a structure that a learned potential relaxed, and DFT didn't."]}, "run_times": {"this_property": ["Our DFT code, r²SCAN single point (40 atoms, 3×3×3 k-mesh): 10 s on 4 vCPUs (AMD EPYC).", "Our DFT code, HSE06 single point with band energies (40 atoms, 2×2×2 k-mesh, bands at 2 k-points): 2.6 min on 16 vCPUs (AMD EPYC).", "Our DFT code, r²SCAN single point with band energies (40 atoms, 32 k-points, bands at 4 k-points): 18 s on 4 vCPUs (AMD EPYC).", "Our DFT code, r²SCAN DFPT Γ-point phonons, permittivity and Born charges with their ground state (40 atoms, 3×3×3 k-mesh): 9.3 min on 16 vCPUs (AMD EPYC).", "pydefect, finite-size charge corrections, 60 runs: 2 to 4 s each on 4 vCPUs, summing to 2.5 min.", "Its runs, timed or not, include those on the perfect crystal, and the semilocal search for the defect's structures."]}}